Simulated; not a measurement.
{"formula": "CaSc5Ga6", "space_group": "C2/m", "property": "electric field gradients and quadrupole couplings", "method": {"name": "r²SCAN", "program": "dft", "known_error": "In our tests on 74 crystals, 83 quadrupole couplings of various elements lay typically 10% from the measured ones, and within 25% four times in five, though small ones can be far off."}, "notes": ["The gradients are for atoms at rest. Vzz is the tensor's principal value of largest size. A coupling is the size of eQVzz/h, for the isotope's tabulated quadrupole moment Q (Stone, IAEA, INDC(NDS)-0833, 2021). A site's number counts its element's sites in the structure's order."], "caution": "Some of these results are doubtful; see the notes after them.", "values": {"sites": {"Ca": {"Vzz_1e21_V_per_m2": -0.92, "asymmetry": 0.78, "isotope": "43Ca", "quadrupole_coupling_size_MHz": 0.903, "highest_NQR_line_MHz": 0.181}, "Sc1": {"Vzz_1e21_V_per_m2": 2.53, "asymmetry": 0.67, "isotope": "45Sc", "quadrupole_coupling_size_MHz": 13.4, "highest_NQR_line_MHz": 2.75}, "Sc2": {"Vzz_1e21_V_per_m2": -1.69, "asymmetry": 0.88, "isotope": "45Sc", "quadrupole_coupling_size_MHz": 8.99, "highest_NQR_line_MHz": 1.77}, "Sc3": {"Vzz_1e21_V_per_m2": 0.6, "asymmetry": 0.49, "isotope": "45Sc", "quadrupole_coupling_size_MHz": 3.19, "highest_NQR_line_MHz": 0.666}, "Ga1": {"Vzz_1e21_V_per_m2": -3.46, "asymmetry": 0.64, "Vzz_axis": "at 59° to its shortest bond (to Sc)", "isotope": "69Ga", "quadrupole_coupling_size_MHz": 14.3, "highest_NQR_line_MHz": 7.62}, "Ga2": {"Vzz_1e21_V_per_m2": -2.23, "asymmetry": 0.67, "Vzz_axis": "at 53° to its shortest bond (to Sc)", "isotope": "69Ga", "quadrupole_coupling_size_MHz": 9.21, "highest_NQR_line_MHz": 4.94}}}, "structure": {"cell": {"a": 15.146, "b": 6.572, "c": 4.886, "beta": 107.21}, "sites": [["Ca", "2a", 0, 0, 0], ["Sc", "2b", 0, 0.5, 0], ["Sc", "4i", 0.1572, 0, 0.6237], ["Sc", "4i", 0.3308, 0, 0.3747], ["Ga", "4h", 0, 0.274, 0.5], ["Ga", "8j", 0.1754, 0.2617, 0.1268]], "relaxed_in": "r²SCAN", "starting_structure": "a calculated one from the Alexandria database"}, "ground_state": {"method": "r²SCAN", "program": "dft", "energy_above_hull_meV_per_atom": 69, "magnetic_order": "none"}, "notes_on_the_results": {"notes": ["By Löwdin's projections, Ga1's p orbital along the axis of Vzz holds 0.90 electrons, and the two across it 0.80 each on average; Ga2's p orbital along the axis of Vzz holds 0.87 electrons, and the two across it 0.80 each on average. These counts move charge from anions to cations, so they compare only between sites with like neighbours, and to about 0.03 electron. In our tests an imbalance of under 0.2 electron followed the gradient poorly.", "At Ca, Sc1, Sc2 and Sc3, a coarser mesh of k-points may change the gradient by up to a quarter, or by 0.04 × 10²¹ V/m² where it is small.", "Where the asymmetry is near 1, Vzz's sign and axis say little."]}, "run_times": {"this_property": ["r²SCAN single point with electric field gradients, 2 runs (12 atoms): 14 s (384 k-points) and 25 s (880 k-points) on 16 vCPUs (AMD EPYC).", "r²SCAN single point (12 atoms, 384 k-points): 23 s on 16 vCPUs (AMD EPYC).", "Together these used 17 vCPU-minutes."]}}